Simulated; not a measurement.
{"material": "amorphous Sc₀.₇Tb₀.₃O₁.₅ on SiGe", "family": "amorphous insulators on silicon, germanium and other cubic channels", "design": {"channel": "SiGe", "host": "Sc", "guest": "Tb", "share": 0.3, "nitrogen": 0}, "what": "one periodic stack of amorphous Sc₀.₇Tb₀.₃O₁.₅ and SiGe(001), with two interfaces", "formula": "Sc35Tb15Ge44O91Si44", "method": "A stack is periodic, with two abrupt interfaces on SiGe(001), and has no native oxide, interlayer, hydrogen or fixed charge. The insulator has just enough extra anions to take the electrons of the faces' cut bonds. The channel is an unstrained, ordered cell of eight atoms, and not a random alloy. The insulator was melted and quenched between the faces by the learned potential PET-MAD, with every mass set to 25 u, under restraints that keep the channel whole, its back bonds free of anions, the anions apart and the film unpolarised. Then r²SCAN relaxed it for up to about eight steps at one k-point, with the channel's inner planes held, and lined up the two sides by the potentials at their atoms. The insulator's edges are medians over 6 cells of the glass alone, which PET-MAD quenched and r²SCAN relaxed. They are from PBE0 with 1/ε∞ of exact exchange, in one snapshot of PET-MAD's zero-point and 300 K vibrations. The channel's edges are HSE06's at r²SCAN's lattice, with the valence edge raised as spin–orbit coupling raises r²SCAN's. The code is our DFT code, but for the channel's lattice and spin–orbit shift and the glass's ε∞, which are VASP's.", "check_against_measurements": {"summary": "This method failed its check, against internal photoemission from one group on 12 channels and photoemission from seven groups on silicon. Between channels, a change in the insulator's conduction edge over the channel's valence edge was 0.68 eV off (root mean square), where 0.5 was allowed and predicting no change gives 0.70. A change of insulator was 0.69 eV off for electrons, against 0.64, and 0.87 for holes, against 0.92. Without silica, both were about twice as far off as predicting no change. Against internal photoemission, the conduction edges of insulators other than silica lay 0.5 eV too low on silicon, on average, and 0.5 eV too high on germanium. Barriers for holes were 0.7 eV too high on average, and Al₂O₃'s and HfO₂'s on silicon 0.9 to 2.3 eV too high. Nine of the alloy channels weren't compared, SiGe among them. The channel's gap, which the barrier for electrons subtracts, is unchecked, as are the density, the permittivity and the bonds.", "properties": {}}, "known_limit": "Where our DFT code holds a lanthanide's 4f shell in the core, it uses pslibrary's PAW files with an added f projector. That projector was set by agreement with VASP, so a repeat in VASP isn't wholly independent.", "caveats": ["The potential feels no long-range field, and it sets where the ions near the interface end up, and so the interface's dipole. Melting eight pairs again in r²SCAN moved their mean barriers by up to 0.7 eV, and the standard errors leave that out.", "A stack has a gap if r²SCAN gives it over 0.3 eV at its one k-point. The others are averaged in, and the mean is unsound if they are the majority.", "The learned potential treated Tb as Y. DFT has Tb with its 4f shell in the core, so the edges leave out any 4f levels.", "By our own rule, a cell is partly crystallised if its cations' strongest Bragg peak is over half a perfect crystal's. Glassy ones have 0.15 to 0.4 of it, and some lie between.", "The hybrid's gaps of these glasses can miss those of real films by about 2 eV either way. Silica's is 9.9 eV against a measured 8.9 (Afanas'ev and Stesmans, 2000)."], "this_stack": {"electron_barrier_ev": 1.678, "hole_barrier_ev": 3.176, "r2scan_gap_at_one_k_point_ev": 0.807}, "mean_of_all_stacks": {"electron_barrier_ev": 2.136, "hole_barrier_ev": 2.717, "percent_with_a_gap": 80.0}, "partly_crystallised": false, "strongest_bragg_peak_of_the_cations": 0.276, "mean_atom_of_the_channel_faces": {"bonds_to_insulator_anions": 2.125, "bonds_to_insulator_cations": 0.0, "bonds_along_the_face": 0.0, "share_with_under_four_bonds": 0.0}, "largest_force_left_ev_angstrom": 0.267, "quench_ps": 13.8, "structure_from_learned_potential": {"lattice_angstrom": [[11.106, 0.0, 0.0], [0.0, 11.106, 0.0], [0.0, 0.0, 31.205]], "sites_fractional": [["Si", 0.0292, 0.0277, 0.4711], ["Ge", 0.2138, 0.2514, 0.433], ["Si", 0.9439, 0.5292, 0.4696], ["Ge", 0.2899, 0.7837, 0.4429], ["Si", 0.501, 0.9905, 0.4407], ["Ge", 0.782, 0.28, 0.4592], ["Si", 0.5301, 0.5372, 0.4532], ["Ge", 0.7287, 0.7611, 0.4425], ["Si", 0.0859, 0.3917, 0.3981], ["Ge", 0.3781, 0.13, 0.401], ["Si", 0.1196, 0.8931, 0.4053], ["Ge", 0.3894, 0.6238, 0.4014], ["Si", 0.6288, 0.3834, 0.41], ["Ge", 0.8919, 0.1217, 0.4099], ["Si", 0.6133, 0.8778, 0.3931], ["Ge", 0.8799, 0.6304, 0.4049], ["Si", 0.9985, 0.2449, 0.3557], ["Ge", 0.2483, 0.0026, 0.3565], ["Si", 0.0098, 0.7534, 0.3592], ["Ge", 0.2437, 0.4973, 0.358], ["Si", 0.5092, 0.2564, 0.3596], ["Ge", 0.7542, 0.0086, 0.3582], ["Si", 0.5003, 0.7452, 0.3529], ["Ge", 0.749, 0.5031, 0.3595], ["Si", 0.1223, 0.125, 0.3114], ["Ge", 0.3778, 0.375, 0.3114], ["Si", 0.1223, 0.625, 0.3114], ["Ge", 0.3778, 0.875, 0.3114], ["Si", 0.6223, 0.125, 0.3114], ["Ge", 0.8778, 0.375, 0.3114], ["Si", 0.6223, 0.625, 0.3114], ["Ge", 0.8778, 0.875, 0.3114], ["Si", 0.0027, 0.0, 0.2669], ["Ge", 0.2472, 0.25, 0.2669], ["Si", 0.0027, 0.5, 0.2669], ["Ge", 0.2472, 0.75, 0.2669], ["Si", 0.5027, 0.0, 0.2669], ["Ge", 0.7472, 0.25, 0.2669], ["Si", 0.5027, 0.5, 0.2669], ["Ge", 0.7472, 0.75, 0.2669], ["Si", 0.1223, 0.375, 0.2224], ["Ge", 0.3778, 0.125, 0.2224], ["Si", 0.1223, 0.875, 0.2224], ["Ge", 0.3778, 0.625, 0.2224], ["Si", 0.6223, 0.375, 0.2224], ["Ge", 0.8778, 0.125, 0.2224], ["Si", 0.6223, 0.875, 0.2224], ["Ge", 0.8778, 0.625, 0.2224], ["Si", 0.0027, 0.25, 0.178], ["Ge", 0.2472, 0.0, 0.178], ["Si", 0.0027, 0.75, 0.178], ["Ge", 0.2472, 0.5, 0.178], ["Si", 0.5027, 0.25, 0.178], ["Ge", 0.7472, 0.0, 0.178], ["Si", 0.5027, 0.75, 0.178], ["Ge", 0.7472, 0.5, 0.178], ["Si", 0.1223, 0.125, 0.1335], ["Ge", 0.3778, 0.375, 0.1335], ["Si", 0.1223, 0.625, 0.1335], ["Ge", 0.3778, 0.875, 0.1335], ["Si", 0.6223, 0.125, 0.1335], ["Ge", 0.8778, 0.375, 0.1335], ["Si", 0.6223, 0.625, 0.1335], ["Ge", 0.8778, 0.875, 0.1335], ["Si", 0.0078, 0.9941, 0.0882], ["Ge", 0.2444, 0.2569, 0.0882], ["Si", 0.9998, 0.5031, 0.0881], ["Ge", 0.2494, 0.7507, 0.0861], ["Si", 0.4956, 0.0063, 0.0896], ["Ge", 0.749, 0.2509, 0.0889], ["Si", 0.4994, 0.5019, 0.0876], ["Ge", 0.7495, 0.7494, 0.0884], ["Si", 0.1178, 0.3808, 0.0428], ["Ge", 0.3806, 0.141, 0.0441], ["Si", 0.1314, 0.88, 0.0392], ["Ge", 0.3782, 0.6258, 0.0397], ["Si", 0.6259, 0.3799, 0.0447], ["Ge", 0.8838, 0.1233, 0.0466], ["Si", 0.6129, 0.8746, 0.0486], ["Ge", 0.8866, 0.6332, 0.0417], ["Si", 0.0219, 0.2275, 0.003], ["Ge", 0.2501, 0.033, 0.9948], ["Si", 0.0224, 0.7436, 0.995], ["Ge", 0.2227, 0.524, 0.9938], ["Si", 0.5212, 0.2484, 0.9992], ["Ge", 0.7244, 0.0179, 0.0075], ["Si", 0.5249, 0.7369, 0.9991], ["Ge", 0.7346, 0.5225, 0.9994], ["O", 0.3266, 0.0259, 0.9446], ["O", 0.9427, 0.2767, 0.9639], ["Tb", 0.5362, 0.9953, 0.9294], ["O", 0.652, 0.8145, 0.8869], ["Sc", 0.5313, 0.383, 0.6536], ["O", 0.6483, 0.0324, 0.6321], ["O", 0.4946, 0.5167, 0.6932], ["Sc", 0.745, 0.0253, 0.5097], ["O", 0.478, 0.2674, 0.7442], ["O", 0.6847, 0.3143, 0.678], ["O", 0.619, 0.8032, 0.6435], ["O", 0.373, 0.0812, 0.8089], ["Sc", 0.7286, 0.6589, 0.5364], ["O", 0.2608, 0.2988, 0.7629], ["O", 0.6113, 0.3028, 0.5948], ["Sc", 0.7864, 0.9674, 0.7492], ["Sc", 0.8687, 0.3336, 0.815], ["O", 0.0687, 0.7141, 0.5682], ["Tb", 0.4675, 0.6855, 0.6256], ["O", 0.4483, 0.7557, 0.6929], ["Tb", 0.2613, 0.9488, 0.6158], ["Sc", 0.4456, 0.8624, 0.5369], ["Sc", 0.7212, 0.0943, 0.8419], ["O", 0.2243, 0.8315, 0.6703], ["O", 0.7547, 0.4159, 0.7721], ["Tb", 0.3407, 0.1475, 0.7117], ["Sc", 0.8268, 0.8598, 0.9129], ["O", 0.6327, 0.638, 0.4691], ["Sc", 0.1364, 0.4123, 0.7909], ["Sc", 0.8573, 0.5767, 0.7663], ["O", 0.0606, 0.9736, 0.6156], ["Sc", 0.783, 0.123, 0.6614], ["Tb", 0.2695, 0.0571, 0.8724], ["O", 0.4509, 0.4994, 0.496], ["O", 0.6784, 0.638, 0.8018], ["O", 0.9703, 0.4825, 0.8056], ["O", 0.152, 0.6828, 0.8331], ["O", 0.9479, 0.8053, 0.9573], ["O", 0.1422, 0.2003, 0.5797], ["Tb", 0.121, 0.6275, 0.6962], ["Sc", 0.562, 0.9392, 0.6858], ["Tb", 0.6706, 0.249, 0.7472], ["O", 0.5765, 0.7457, 0.5595], ["Sc", 0.2535, 0.5038, 0.499], ["Tb", 0.5686, 0.6543, 0.7389], ["Sc", 0.1721, 0.5728, 0.8841], ["O", 0.7269, 0.9525, 0.956], ["O", 0.0227, 0.4684, 0.8983], ["O", 0.6828, 0.4888, 0.5472], ["O", 0.1195, 0.6441, 0.9759], ["Sc", 0.5158, 0.417, 0.5537], ["O", 0.8115, 0.152, 0.7887], ["Sc", 0.3746, 0.4245, 0.7326], ["Sc", 0.0612, 0.8137, 0.8017], ["O", 0.7379, 0.2304, 0.5128], ["Sc", 0.0753, 0.7311, 0.506], ["O", 0.9858, 0.7456, 0.6591], ["O", 0.9012, 0.6254, 0.5076], ["O", 0.1403, 0.7915, 0.7451], ["O", 0.4059, 0.0509, 0.6493], ["O", 0.4925, 0.3133, 0.9537], ["O", 0.355, 0.798, 0.5873], ["O", 0.1457, 0.1231, 0.4681], ["O", 0.8572, 0.9548, 0.6831], ["Sc", 0.4726, 0.9355, 0.8012], ["Tb", 0.8575, 0.4184, 0.6767], ["O", 0.9379, 0.0893, 0.507], ["O", 0.2583, 0.477, 0.9408], ["O", 0.5951, 0.986, 0.5488], ["O", 0.7501, 0.5877, 0.7069], ["O", 0.6024, 0.2681, 0.8195], ["Sc", 0.0189, 0.1637, 0.7419], ["O", 0.9752, 0.9959, 0.7613], ["Sc", 0.751, 0.7853, 0.8285], ["O", 0.4095, 0.7659, 0.7836], ["O", 0.129, 0.1401, 0.9853], ["O", 0.1418, 0.5041, 0.6408], ["Sc", 0.6873, 0.8835, 0.5911], ["O", 0.9779, 0.5205, 0.7198], ["Sc", 0.0027, 0.2846, 0.9052], ["O", 0.8643, 0.7134, 0.8753], ["O", 0.0337, 0.2487, 0.7993], ["O", 0.3557, 0.241, 0.8722], ["Tb", 0.5105, 0.1225, 0.5915], ["Sc", 0.48, 0.7517, 0.8923], ["Sc", 0.7777, 0.3392, 0.5695], ["O", 0.4108, 0.8924, 0.4684], ["O", 0.2602, 0.7102, 0.4944], ["O", 0.4445, 0.4919, 0.6051], ["O", 0.237, 0.5424, 0.7509], ["O", 0.6076, 0.0527, 0.4672], ["O", 0.4639, 0.5054, 0.7845], ["Sc", 0.9935, 0.0797, 0.8364], ["Sc", 0.8638, 0.5476, 0.8959], ["O", 0.8549, 0.9677, 0.8599], ["Tb", 0.2565, 0.3611, 0.6101], ["O", 0.8044, 0.7313, 0.5943], ["O", 0.4297, 0.9131, 0.87], ["O", 0.6277, 0.6399, 0.9853], ["O", 0.1234, 0.9572, 0.8346], ["Sc", 0.6187, 0.4653, 0.8201], ["O", 0.887, 0.7624, 0.7834], ["O", 0.757, 0.837, 0.4923], ["O", 0.0973, 0.1516, 0.8836], ["O", 0.3592, 0.6335, 0.8745], ["O", 0.8924, 0.452, 0.6064], ["O", 0.6244, 0.1289, 0.8936], ["O", 0.2663, 0.3284, 0.4804], ["O", 0.8567, 0.1989, 0.6052], ["O", 0.8856, 0.398, 0.4807], ["O", 0.6752, 0.831, 0.7265], ["O", 0.8605, 0.225, 0.8706], ["Sc", 0.4146, 0.2512, 0.8097], ["O", 0.6069, 0.1286, 0.9879], ["O", 0.6721, 0.073, 0.7154], ["O", 0.1853, 0.4733, 0.5554], ["O", 0.0894, 0.5533, 0.4758], ["O", 0.1525, 0.0924, 0.706], ["O", 0.0688, 0.9068, 0.4983], ["O", 0.5362, 0.4439, 0.8785], ["O", 0.769, 0.441, 0.8594], ["Sc", 0.3205, 0.8296, 0.7257], ["Tb", 0.6679, 0.3198, 0.9059], ["Sc", 0.9779, 0.1002, 0.5758], ["O", 0.3565, 0.0212, 0.5553], ["O", 0.3909, 0.2774, 0.5633], ["Sc", 0.3189, 0.62, 0.8091], ["Sc", 0.0441, 0.5426, 0.5897], ["Tb", 0.79, 0.7506, 0.6734], ["O", 0.428, 0.9735, 0.7346], ["Tb", 0.053, 0.9209, 0.6942], ["O", 0.8468, 0.96, 0.5705], ["O", 0.4755, 0.8017, 0.9559], ["O", 0.8998, 0.2332, 0.7018], ["O", 0.6571, 0.9489, 0.8052], ["Sc", 0.961, 0.8274, 0.598], ["O", 0.7663, 0.4719, 0.9464], ["Sc", 0.3809, 0.393, 0.9015], ["O", 0.3633, 0.3159, 0.6688], ["O", 0.2403, 0.4526, 0.8425], ["Tb", 0.2594, 0.1715, 0.527]]}, "structure_after_r2scan": {"lattice_angstrom": [[11.106, 0.0, 0.0], [0.0, 11.106, 0.0], [0.0, 0.0, 31.205]], "sites_fractional": [["Si", 0.0182, 0.0308, 0.4675], ["Ge", 0.206, 0.2534, 0.4317], ["Si", 0.935, 0.5318, 0.4679], ["Ge", 0.2835, 0.785, 0.4417], ["Si", 0.493, 0.9923, 0.4393], ["Ge", 0.7744, 0.2828, 0.457], ["Si", 0.5228, 0.5393, 0.4509], ["Ge", 0.7199, 0.764, 0.4416], ["Si", 0.081, 0.3928, 0.3963], ["Ge", 0.3718, 0.1345, 0.401], ["Si", 0.1172, 0.8938, 0.4044], ["Ge", 0.3836, 0.6273, 0.4004], ["Si", 0.6236, 0.3846, 0.4094], ["Ge", 0.8836, 0.1252, 0.4104], ["Si", 0.6071, 0.8802, 0.3922], ["Ge", 0.8727, 0.6363, 0.4046], ["Si", 0.996, 0.243, 0.355], ["Ge", 0.2477, 0.0013, 0.3559], ["Si", 0.0089, 0.7534, 0.3587], ["Ge", 0.2418, 0.495, 0.3571], ["Si", 0.507, 0.256, 0.3589], ["Ge", 0.7527, 0.0075, 0.3578], ["Si", 0.4987, 0.7449, 0.3521], ["Ge", 0.7475, 0.5028, 0.3592], ["Si", 0.1223, 0.125, 0.3114], ["Ge", 0.3778, 0.375, 0.3114], ["Si", 0.1223, 0.625, 0.3114], ["Ge", 0.3778, 0.875, 0.3114], ["Si", 0.6223, 0.125, 0.3114], ["Ge", 0.8778, 0.375, 0.3114], ["Si", 0.6223, 0.625, 0.3114], ["Ge", 0.8778, 0.875, 0.3114], ["Si", 0.0027, 0.0, 0.2669], ["Ge", 0.2472, 0.25, 0.2669], ["Si", 0.0027, 0.5, 0.2669], ["Ge", 0.2472, 0.75, 0.2669], ["Si", 0.5027, 0.0, 0.2669], ["Ge", 0.7472, 0.25, 0.2669], ["Si", 0.5027, 0.5, 0.2669], ["Ge", 0.7472, 0.75, 0.2669], ["Si", 0.1223, 0.375, 0.2224], ["Ge", 0.3778, 0.125, 0.2224], ["Si", 0.1223, 0.875, 0.2224], ["Ge", 0.3778, 0.625, 0.2224], ["Si", 0.6223, 0.375, 0.2224], ["Ge", 0.8778, 0.125, 0.2224], ["Si", 0.6223, 0.875, 0.2224], ["Ge", 0.8778, 0.625, 0.2224], ["Si", 0.0027, 0.25, 0.178], ["Ge", 0.2472, 0.0, 0.178], ["Si", 0.0027, 0.75, 0.178], ["Ge", 0.2472, 0.5, 0.178], ["Si", 0.5027, 0.25, 0.178], ["Ge", 0.7472, 0.0, 0.178], ["Si", 0.5027, 0.75, 0.178], ["Ge", 0.7472, 0.5, 0.178], ["Si", 0.1223, 0.125, 0.1335], ["Ge", 0.3778, 0.375, 0.1335], ["Si", 0.1223, 0.625, 0.1335], ["Ge", 0.3778, 0.875, 0.1335], ["Si", 0.6223, 0.125, 0.1335], ["Ge", 0.8778, 0.375, 0.1335], ["Si", 0.6223, 0.625, 0.1335], ["Ge", 0.8778, 0.875, 0.1335], ["Si", 0.0071, 0.9941, 0.0883], ["Ge", 0.2435, 0.2572, 0.0882], ["Si", 0.999, 0.5026, 0.0877], ["Ge", 0.2488, 0.7507, 0.0862], ["Si", 0.4968, 0.0036, 0.0894], ["Ge", 0.7519, 0.2485, 0.0894], ["Si", 0.4999, 0.5006, 0.0875], ["Ge", 0.7486, 0.7488, 0.0886], ["Si", 0.1143, 0.3775, 0.0417], ["Ge", 0.3794, 0.1378, 0.0446], ["Si", 0.129, 0.8792, 0.039], ["Ge", 0.3761, 0.623, 0.0394], ["Si", 0.6318, 0.3791, 0.0455], ["Ge", 0.8837, 0.1209, 0.0456], ["Si", 0.6119, 0.8701, 0.0473], ["Ge", 0.8842, 0.6335, 0.0413], ["Si", 0.0192, 0.2248, 0.0007], ["Ge", 0.2463, 0.0318, 0.9957], ["Si", 0.0196, 0.7431, 0.9947], ["Ge", 0.2176, 0.5225, 0.994], ["Si", 0.5294, 0.2402, 0.0037], ["Ge", 0.7273, 0.0099, 0.0071], ["Si", 0.5233, 0.7302, 0.9983], ["Ge", 0.7372, 0.5204, 0.998], ["O", 0.3228, 0.0172, 0.9455], ["O", 0.9389, 0.268, 0.9608], ["Tb", 0.5338, 0.9875, 0.9302], ["O", 0.6483, 0.8143, 0.8864], ["Sc", 0.532, 0.3896, 0.6504], ["O", 0.6431, 0.0351, 0.6315], ["O", 0.4841, 0.5148, 0.6928], ["Sc", 0.7378, 0.0268, 0.5088], ["O", 0.4435, 0.2708, 0.7526], ["O", 0.6824, 0.3148, 0.6781], ["O", 0.6083, 0.8063, 0.6425], ["O", 0.3686, 0.0883, 0.814], ["Sc", 0.7195, 0.6615, 0.5354], ["O", 0.2004, 0.3019, 0.7384], ["O", 0.6047, 0.3059, 0.593], ["Sc", 0.7784, 0.9817, 0.7482], ["Sc", 0.8557, 0.3306, 0.813], ["O", 0.0588, 0.7132, 0.5666], ["Tb", 0.4554, 0.6895, 0.624], ["O", 0.4404, 0.7591, 0.6924], ["Tb", 0.2483, 0.9508, 0.6174], ["Sc", 0.4368, 0.8683, 0.5363], ["Sc", 0.7132, 0.0916, 0.8419], ["O", 0.2137, 0.8195, 0.6697], ["O", 0.74, 0.4165, 0.7719], ["Tb", 0.3345, 0.147, 0.7095], ["Sc", 0.8274, 0.8574, 0.911], ["O", 0.6255, 0.639, 0.4673], ["Sc", 0.1087, 0.4252, 0.7797], ["Sc", 0.8451, 0.5786, 0.7665], ["O", 0.0474, 0.9711, 0.6143], ["Sc", 0.775, 0.1304, 0.6608], ["Tb", 0.2587, 0.0489, 0.8744], ["O", 0.4441, 0.5, 0.4937], ["O", 0.6718, 0.6397, 0.802], ["O", 0.9521, 0.4874, 0.8077], ["O", 0.1475, 0.6681, 0.8315], ["O", 0.9483, 0.8011, 0.9551], ["O", 0.136, 0.1994, 0.5797], ["Tb", 0.1164, 0.6314, 0.6934], ["Sc", 0.5515, 0.9405, 0.6856], ["Tb", 0.6437, 0.2532, 0.7483], ["O", 0.5662, 0.7493, 0.5586], ["Sc", 0.2454, 0.5056, 0.4976], ["Tb", 0.5588, 0.6556, 0.7385], ["Sc", 0.1784, 0.5458, 0.8777], ["O", 0.7297, 0.9513, 0.9543], ["O", 0.0237, 0.4564, 0.8946], ["O", 0.6756, 0.4906, 0.5455], ["O", 0.1157, 0.6415, 0.977], ["Sc", 0.5083, 0.4189, 0.5513], ["O", 0.7888, 0.1519, 0.7865], ["Sc", 0.362, 0.4232, 0.73], ["Sc", 0.0551, 0.7991, 0.8036], ["O", 0.7305, 0.2331, 0.5106], ["Sc", 0.0654, 0.7326, 0.5041], ["O", 0.974, 0.7444, 0.6587], ["O", 0.8915, 0.626, 0.5065], ["O", 0.1306, 0.7922, 0.7456], ["O", 0.4031, 0.0423, 0.6499], ["O", 0.5027, 0.3072, 0.958], ["O", 0.3443, 0.803, 0.5862], ["O", 0.1366, 0.1258, 0.4656], ["O", 0.8448, 0.9589, 0.6838], ["Sc", 0.4616, 0.9373, 0.8021], ["Tb", 0.859, 0.4186, 0.6758], ["O", 0.9315, 0.0905, 0.5065], ["O", 0.256, 0.4758, 0.9404], ["O", 0.585, 0.99, 0.5483], ["O", 0.7471, 0.588, 0.7068], ["O", 0.5963, 0.2664, 0.8208], ["Sc", 0.044, 0.1845, 0.7337], ["O", 0.9738, 0.0174, 0.7584], ["Sc", 0.7453, 0.7906, 0.8271], ["O", 0.4035, 0.7653, 0.7822], ["O", 0.129, 0.1408, 0.982], ["O", 0.1317, 0.5028, 0.6393], ["Sc", 0.678, 0.8871, 0.5901], ["O", 0.9811, 0.5128, 0.7242], ["Sc", 0.9968, 0.2753, 0.9017], ["O", 0.8619, 0.7131, 0.8723], ["O", 0.0174, 0.255, 0.7943], ["O", 0.3395, 0.2373, 0.8804], ["Tb", 0.5004, 0.125, 0.5923], ["Sc", 0.4756, 0.745, 0.8908], ["Sc", 0.7704, 0.3398, 0.5668], ["O", 0.4033, 0.8942, 0.4673], ["O", 0.2502, 0.711, 0.4927], ["O", 0.439, 0.4945, 0.6033], ["O", 0.2362, 0.5503, 0.7464], ["O", 0.5999, 0.0516, 0.4666], ["O", 0.461, 0.5063, 0.7821], ["Sc", 0.9888, 0.0733, 0.8268], ["Sc", 0.8685, 0.5454, 0.892], ["O", 0.8498, 0.9638, 0.8552], ["Tb", 0.2495, 0.3585, 0.6091], ["O", 0.7929, 0.7326, 0.5936], ["O", 0.4228, 0.905, 0.8697], ["O", 0.6255, 0.6334, 0.9838], ["O", 0.1175, 0.9481, 0.8315], ["Sc", 0.6106, 0.47, 0.8213], ["O", 0.8802, 0.7643, 0.7809], ["O", 0.7469, 0.8384, 0.4919], ["O", 0.0858, 0.1456, 0.8763], ["O", 0.3601, 0.623, 0.8702], ["O", 0.8858, 0.4508, 0.6043], ["O", 0.6137, 0.1255, 0.893], ["O", 0.2568, 0.3319, 0.4792], ["O", 0.8454, 0.1985, 0.603], ["O", 0.8782, 0.3996, 0.4782], ["O", 0.6652, 0.8363, 0.7264], ["O", 0.8455, 0.225, 0.8691], ["Sc", 0.4147, 0.2581, 0.8213], ["O", 0.6109, 0.1222, 0.9886], ["O", 0.6576, 0.0804, 0.7144], ["O", 0.1791, 0.4713, 0.5545], ["O", 0.0806, 0.5541, 0.4751], ["O", 0.1558, 0.0783, 0.6966], ["O", 0.0544, 0.9064, 0.4942], ["O", 0.5232, 0.4239, 0.8779], ["O", 0.759, 0.4422, 0.8591], ["Sc", 0.3113, 0.8294, 0.7261], ["Tb", 0.673, 0.3151, 0.9063], ["Sc", 0.9676, 0.0981, 0.5745], ["O", 0.347, 0.024, 0.5561], ["O", 0.383, 0.2806, 0.5607], ["Sc", 0.3169, 0.613, 0.8058], ["Sc", 0.0371, 0.5408, 0.5871], ["Tb", 0.7786, 0.7551, 0.6734], ["O", 0.4162, 0.9754, 0.7362], ["Tb", 0.0402, 0.92, 0.6959], ["O", 0.8369, 0.9596, 0.5688], ["O", 0.4719, 0.7907, 0.9542], ["O", 0.9107, 0.2349, 0.6957], ["O", 0.6452, 0.9491, 0.8049], ["Sc", 0.9508, 0.8245, 0.597], ["O", 0.7715, 0.4739, 0.9444], ["Sc", 0.3884, 0.3743, 0.9141], ["O", 0.3781, 0.3051, 0.6641], ["O", 0.2334, 0.441, 0.8287], ["Tb", 0.2498, 0.1723, 0.5254]]}, "definitions": "The barrier for holes is the channel's valence edge less the insulator's, and that for electrons is the insulator's conduction edge less the channel's. By our own rule, the glass's valence edge passes over one filled level for every 20 anions, which in oxides usually puts it 0.2 to 0.7 eV under the highest, and with nitrogen can put it further. Its conduction edge passes over up to as many empty levels that are spread over fewer than ten atoms.", "run_times": ["r²SCAN and HSE06 on the channel's crystal in our DFT code (8 atoms): 40 s on 16 vCPUs (AMD EPYC).", "melt, quench and vibrations of the glass with PET-MAD, 6 runs (100 atoms): 2,070 to 2,131 s each on 4 vCPUs (Intel Xeon).", "r²SCAN relaxation of the glass in our DFT code, 6 runs (100 atoms): 109 to 478 s each on 16 vCPUs (AMD EPYC).", "levels of the glass in our DFT code, once with HSE06 and twice with dielectric-dependent PBE0, 6 runs (100 atoms): 231 to 417 s each on 16 vCPUs (AMD EPYC, Intel Xeon).", "melt and quench of the insulator on the channel with PET-MAD, 10 runs (229 atoms): 654 to 1,283 s each on 16 vCPUs (AMD EPYC, Intel Xeon).", "r²SCAN relaxation of the stack in our DFT code, 10 runs (229 atoms): 220 to 817 s each on 16 vCPUs (AMD EPYC, Intel Xeon)."]}